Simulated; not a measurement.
{"formula": "YBiO4", "space_group": "P2/c", "property": "vacancy", "of": {"defect": "Y vacancy", "charge": 0}, "method": {"name": "r²SCAN supercell, relaxed in a fixed cell", "program": "dft", "known_error": "In 25 pure metals the vacancy's energy was 0.3 eV from the measured one on average and up to 1.1 eV off, and five vacancies other than O's in compounds with a gap were 0.2 to 1.1 eV too low; no alloy or metallic compound was checked, and of magnetic compounds only two oxides, whose O vacancies were 0.3 and 0.9 eV too high."}, "notes": ["It is in a supercell of 96 atoms that repeats every 11.0 Å.", "In the compound the chemical potential of Y is at most its element's, and wherever it is lower, the vacancy costs less by as much.", "Only the neutral defect was calculated, though in a crystal with a gap a charged one may cost less.", "The values leave out spin–orbit coupling.", "The remaining notes are on the crystal's structure and ground state.", "The gap in r²SCAN is typically 20 to 30% too narrow, by our tests."], "caution": "Some of these results are doubtful; see the notes after them.", "structure": {"cell": {"a": 5.251, "b": 5.509, "c": 5.469, "beta": 94.39}, "sites": [["Y", "2e", 0, 0.2341, 0.25], ["Bi", "2f", 0.5, 0.7147, 0.25], ["O", "4g", 0.2442, 0.0593, 0.5709], ["O", "4g", 0.2529, 0.4508, 0.9779]], "relaxed_in": "r²SCAN", "starting_structure": "a calculated one, made by putting other elements into a structure from the Materials Project or the Crystallography Open Database and relaxing it with the learned potential PET-OMat"}, "values": {"formation_energy_with_its_atom_put_in_its_element_eV": 14.24, "the_same_with_no_atom_moved_eV": 17.08, "element_as": "hcp Y (space group P6_3/mmc, ferromagnetic in r²SCAN, unlike the real metal; the moments lower that metal by about 40 meV per Y atom)", "change_of_net_moment_muB": 1.0}, "ground_state": {"method": "r²SCAN", "program": "dft", "energy_above_hull_meV_per_atom": 0, "magnetic_order": "none"}, "notes_on_the_results": {"notes": ["Those differ slightly, which adds to the error of any difference between the runs, and can by itself fail a check.", "Relaxing moves the nearest atoms: 8 O by between 1.09 Å inwards and 0.32 Å outwards. That counts only the distance from the site, and the whole move is up to 1.99 Å. The distances that shorten by 0.4 Å or more, to under 3.6 Å, are 1 O–O from 2.70 to 1.40 Å, 1 O–O from 3.34 to 1.43 Å, 1 Bi–O from 2.97 to 2.47 Å, 1 O–Y from 4.13 to 3.57 Å, 1 Bi–O from 4.29 to 3.01 Å, 1 Bi–O from 4.57 to 3.31 Å and 5 more, which may include new bonds.", "The crystal's gap in r²SCAN is 1.18 eV, and the vacancy leaves 1.0 electrons in it, about 0.5 eV above the valence band. Further filled levels lie up to about 0.2 eV above the valence band.", "A learned potential (PET-OMat) gave DFT its first guess. It also pushed the atoms around this vacancy to look for other minima, and the lowest that it reached in that way led DFT to a higher form. Eight further starting structures for DFT had a new bond between two of the vacancy's anions, or one anion moved into the empty site. One of the second kind gave the lowest form. Also relaxed: the same site from a starting structure with bonded anions, 0.02 eV higher (its largest move is O's 1.85 Å, its shortest new contact is O–O at 1.25 Å and its highest filled level lies about 0.4 eV above the valence band); the same site from a pushed guess, 0.05 eV higher (its largest move is O's 1.53 Å and its shortest new contact is O–O at 1.29 Å); the same site from a starting structure with bonded anions, 0.13 eV higher (its largest move is O's 1.72 Å and its shortest new contact is O–O at 1.30 Å); the same site from a starting structure with bonded anions, 0.26 eV higher; the same site from a starting structure with an anion in the empty site, 0.33 eV higher; the same site from a starting structure with an anion in the empty site, 0.45 eV higher; the same site from a starting structure with bonded anions, 0.46 eV higher; the same site from the undistorted crystal, 1.59 eV higher."]}, "run_times": {"this_property": ["The learned potential PET-OMat, relaxations of a supercell with a vacancy (95 atoms, 1 defect position): 2.0 min on 16 vCPUs (AMD EPYC).", "r²SCAN relaxation in a fixed cell, 21 runs (4 k-points): from 36 s (96 atoms, 6 steps) to 2.3 min (95 atoms, spin-polarised, 17 steps) on 16 vCPUs (AMD EPYC), summing to 24 min.", "r²SCAN single point, 26 runs (95 atoms, spin-polarised): from 26 s (4 k-points) to 1.9 min (16 k-points) on 16 vCPUs, summing to 21 min.", "r²SCAN single point, 2 runs (12 atoms): 8 s (32 k-points) and 14 s (128 k-points) on 4 vCPUs (AMD EPYC).", "r²SCAN single point (95 atoms, 4 k-points, spin-polarised): 2.4 min on 16 vCPUs (AMD EPYC).", "Together these used 13 vCPU-hours.", "Its runs, timed or not, include those on the perfect crystal, but not any shared ones behind its element's energy."]}}